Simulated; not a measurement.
{"formula": "Zn2InSbO6", "space_group": "C2/c", "property": "spin–orbit splittings at the band edges", "method": {"name": "r²SCAN with spin–orbit coupling", "program": "dft", "known_error": "In our tests on 11 semiconductors with no atom heavier than tellurium, r²SCAN's split-off energies were typically 5% under the measured ones (in Carrier and Wei, arXiv:cond-mat/0403409), while its gaps are usually too narrow, and its spin splittings have had only one test against measurement (Sakano et al., arXiv:1205.3005)."}, "notes": ["The bands, and so the gap, were made self-consistent with spin–orbit coupling, with no atom moved.", "The crystal has an inversion, which with time reversal keeps every level twofold, so no band's spins are split.", "Coordinates of k are in the reciprocal axes of the conventional cell.", "The remaining notes are on the crystal's structure and ground state.", "The gap of an oxide of Zn, Cd, In or tetravalent Sn in r²SCAN is often half the real one."], "structure": {"cell": {"a": 10.966, "b": 9.045, "c": 5.842, "beta": 112.13}, "sites": [["Zn", "8f", 0.2037, 0.0707, 0.1491], ["In", "4e", 0, 0.4015, 0.25], ["Sb", "4e", 0, 0.7665, 0.25], ["O", "8f", 0.0919, 0.2457, 0.1104], ["O", "8f", 0.1054, 0.4092, 0.6771], ["O", "8f", 0.1405, 0.0907, 0.7842]], "relaxed_in": "r²SCAN", "starting_structure": "a calculated one from the Alexandria database"}, "values": {"r²SCAN_gap_without_the_coupling_eV": 1.72, "r²SCAN_gap_with_the_coupling_eV": 1.72, "valence_top_at": "zone-boundary point k = (1, 0, 0)", "conduction_bottom_at": "Γ", "valence_spin_splitting_meV": 0, "valence_spin_splitting_coefficient_α_eV_Å": 0, "conduction_spin_splitting_meV": 0, "conduction_spin_splitting_coefficient_α_eV_Å": 0}, "ground_state": {"method": "r²SCAN", "program": "dft", "energy_above_hull_meV_per_atom": 91, "magnetic_order": "none"}, "notes_on_the_results": {"notes": ["Without the coupling, neither edge is a threefold level that lies clear of the other bands, so no split-off energy is given."]}, "run_times": {"this_property": ["r²SCAN+SOC single point with band energies (20 atoms, 36 k-points, with a search for the band edges over many further k-points): 15 s on 16 vCPUs (AMD EPYC)."]}}